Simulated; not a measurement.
{"series": "H₂ splitting across the bonds of hydrogenated amorphous silicon, with 10% H", "what_changes": "the bond", "about": "These values are gathered from the members' own records, and the series may have further members that aren't given here. A pair of members is compared in the methods that have both. The methods disagree on it if two put it in opposite orders, each by more than any stated margin, and it's otherwise too close to tell if one is within that margin. Signs are counted likewise. A percentage is null where the mean size is within the margin. Agreement between methods doesn't show that they're right.", "quantities": [{"quantity": "the lowest top over the free gas, in eV", "methods_and_checks": ["Plane-wave PAW DFT in VASP 6.6.1, at Γ, in periodic amorphous cells with no surface, which a learned potential quenched or annealed and DFT relaxed. The learned potential PET-MAD searched the bonds, and r²SCAN+rVV10 repeated a few. The other methods are single points at its structures. A molecule H–Y splits across a bond M–X, to give M–Y and X–H. It reacts, with no second one to help it, and energies have no zero-point term. A top is a path's highest saddle, and its barrier counts from the lowest minimum found before it, inside the film. A lowest value is among the few bonds that DFT repeated, and a typical one is a mean over about three near the potential's median. Energies over the free gas include the strain of making room in a cell of fixed volume, which a surface would spare, and which can outweigh the bonds' own energies in a dense film or for a large molecule. At a metal, Y usually ends among several cations, of which M is only one and needn't be the nearest, so a film's different bonds can give much the same products. In a silicate X may have no second Si, so that the reaction there cuts no bridge between two Si. These reactions missed our thin check against measurements: the lowest energies of reaction were about 1.1 eV (530%) too low, the measured ones lay between our lowest and typical ones, and one of three orders was wrong. In small molecules all four functionals put such tops about 0.2 eV (15%) under CCSD(T)'s, so their agreement doesn't bound the error. A typical value is also unsure by about 0.2 eV (11 to 27%), from the choice of bonds. In films with a metal, a harder search moved values by up to 0.4 eV (about half their size), and a large molecule's typical ones by far more."], "members": [{"member": "Si–H", "note": "The path's stretches weren't all joined by saddles' own descents, so it may have a further hump.", "r²SCAN+rVV10": 1.89, "r²SCAN": 2.0, "rev-vdW-DF2": 1.78, "PBE0-D3(BJ)": 1.86}, {"member": "Si–Si", "r²SCAN+rVV10": 0.87, "r²SCAN": 0.94, "rev-vdW-DF2": 0.94, "PBE0-D3(BJ)": 0.88}], "agreement": {"margin": 0.1, "all methods": {"on_each_member's_sign": {"agree": 2, "disagree": 0}, "on_each_pair's_order": {"agree": 1, "disagree": 0}}, "r²SCAN against r²SCAN+rVV10": {"on_each_member's_sign": {"agree": 2, "disagree": 0}, "on_each_pair's_order": {"agree": 1, "disagree": 0}, "mean_difference": 0.09, "mean_absolute_difference_as_percent_of_the_mean_size": 6.5, "mean_absolute_difference_in_changes_between_members_as_percent_of_their_mean_size": 3.9}, "rev-vdW-DF2 against r²SCAN+rVV10": {"on_each_member's_sign": {"agree": 2, "disagree": 0}, "on_each_pair's_order": {"agree": 1, "disagree": 0}, "mean_difference": -0.02, "mean_absolute_difference_as_percent_of_the_mean_size": 6.5, "mean_absolute_difference_in_changes_between_members_as_percent_of_their_mean_size": 17.6}, "PBE0-D3(BJ) against r²SCAN+rVV10": {"on_each_member's_sign": {"agree": 2, "disagree": 0}, "on_each_pair's_order": {"agree": 1, "disagree": 0}, "mean_difference": -0.01, "mean_absolute_difference_as_percent_of_the_mean_size": 1.4, "mean_absolute_difference_in_changes_between_members_as_percent_of_their_mean_size": 3.9}}}, {"quantity": "the barrier at the bond with the lowest top, in eV", "methods_and_checks": ["Plane-wave PAW DFT in VASP 6.6.1, at Γ, in periodic amorphous cells with no surface, which a learned potential quenched or annealed and DFT relaxed. The learned potential PET-MAD searched the bonds, and r²SCAN+rVV10 repeated a few. The other methods are single points at its structures. A molecule H–Y splits across a bond M–X, to give M–Y and X–H. It reacts, with no second one to help it, and energies have no zero-point term. A top is a path's highest saddle, and its barrier counts from the lowest minimum found before it, inside the film. A lowest value is among the few bonds that DFT repeated, and a typical one is a mean over about three near the potential's median. Energies over the free gas include the strain of making room in a cell of fixed volume, which a surface would spare, and which can outweigh the bonds' own energies in a dense film or for a large molecule. At a metal, Y usually ends among several cations, of which M is only one and needn't be the nearest, so a film's different bonds can give much the same products. In a silicate X may have no second Si, so that the reaction there cuts no bridge between two Si. These reactions missed our thin check against measurements: the lowest energies of reaction were about 1.1 eV (530%) too low, the measured ones lay between our lowest and typical ones, and one of three orders was wrong. In small molecules all four functionals put such tops about 0.2 eV (15%) under CCSD(T)'s, so their agreement doesn't bound the error. A typical value is also unsure by about 0.2 eV (11 to 27%), from the choice of bonds. In films with a metal, a harder search moved values by up to 0.4 eV (about half their size), and a large molecule's typical ones by far more."], "members": [{"member": "Si–H", "note": "The path's stretches weren't all joined by saddles' own descents, so it may have a further hump.", "r²SCAN+rVV10": 2.02, "r²SCAN": 2.04, "rev-vdW-DF2": 1.94, "PBE0-D3(BJ)": 2.03}, {"member": "Si–Si", "r²SCAN+rVV10": 0.64, "r²SCAN": 0.63, "rev-vdW-DF2": 0.7, "PBE0-D3(BJ)": 0.79}], "agreement": {"margin": 0.1, "all methods": {"on_each_member's_sign": {"agree": 2, "disagree": 0}, "on_each_pair's_order": {"agree": 1, "disagree": 0}}, "r²SCAN against r²SCAN+rVV10": {"on_each_member's_sign": {"agree": 2, "disagree": 0}, "on_each_pair's_order": {"agree": 1, "disagree": 0}, "mean_difference": 0.005, "mean_absolute_difference_as_percent_of_the_mean_size": 1.1, "mean_absolute_difference_in_changes_between_members_as_percent_of_their_mean_size": 2.2}, "rev-vdW-DF2 against r²SCAN+rVV10": {"on_each_member's_sign": {"agree": 2, "disagree": 0}, "on_each_pair's_order": {"agree": 1, "disagree": 0}, "mean_difference": -0.01, "mean_absolute_difference_as_percent_of_the_mean_size": 5.3, "mean_absolute_difference_in_changes_between_members_as_percent_of_their_mean_size": 10.1}, "PBE0-D3(BJ) against r²SCAN+rVV10": {"on_each_member's_sign": {"agree": 2, "disagree": 0}, "on_each_pair's_order": {"agree": 1, "disagree": 0}, "mean_difference": 0.08, "mean_absolute_difference_as_percent_of_the_mean_size": 6.0, "mean_absolute_difference_in_changes_between_members_as_percent_of_their_mean_size": 10.1}}}, {"quantity": "the lowest energy of reaction, in eV", "methods_and_checks": ["Plane-wave PAW DFT in VASP 6.6.1, at Γ, in periodic amorphous cells with no surface, which a learned potential quenched or annealed and DFT relaxed. The learned potential PET-MAD searched the bonds, and r²SCAN+rVV10 repeated a few. The other methods are single points at its structures. A molecule H–Y splits across a bond M–X, to give M–Y and X–H. It reacts, with no second one to help it, and energies have no zero-point term. A top is a path's highest saddle, and its barrier counts from the lowest minimum found before it, inside the film. A lowest value is among the few bonds that DFT repeated, and a typical one is a mean over about three near the potential's median. Energies over the free gas include the strain of making room in a cell of fixed volume, which a surface would spare, and which can outweigh the bonds' own energies in a dense film or for a large molecule. At a metal, Y usually ends among several cations, of which M is only one and needn't be the nearest, so a film's different bonds can give much the same products. In a silicate X may have no second Si, so that the reaction there cuts no bridge between two Si. These reactions missed our thin check against measurements: the lowest energies of reaction were about 1.1 eV (530%) too low, the measured ones lay between our lowest and typical ones, and one of three orders was wrong. In small molecules all four functionals put such tops about 0.2 eV (15%) under CCSD(T)'s, so their agreement doesn't bound the error. A typical value is also unsure by about 0.2 eV (11 to 27%), from the choice of bonds. In films with a metal, a harder search moved values by up to 0.4 eV (about half their size), and a large molecule's typical ones by far more."], "members": [{"member": "Si–H", "note": "This is an exchange, so its energy is only that of the film's ending in another form.", "r²SCAN+rVV10": 0.0, "r²SCAN": 0.0, "rev-vdW-DF2": 0.0, "PBE0-D3(BJ)": 0.0}, {"member": "Si–Si", "r²SCAN+rVV10": -1.3, "r²SCAN": -1.23, "rev-vdW-DF2": -1.13, "PBE0-D3(BJ)": -1.42}], "agreement": {"margin": 0.1, "all methods": {"on_each_member's_sign": {"agree": 1, "disagree": 0, "too_close_to_tell": 1}, "on_each_pair's_order": {"agree": 1, "disagree": 0}}, "r²SCAN against r²SCAN+rVV10": {"on_each_member's_sign": {"agree": 1, "disagree": 0, "too_close_to_tell": 1}, "on_each_pair's_order": {"agree": 1, "disagree": 0}, "mean_difference": 0.035, "mean_absolute_difference_as_percent_of_the_mean_size": 5.4, "mean_absolute_difference_in_changes_between_members_as_percent_of_their_mean_size": 5.4}, "rev-vdW-DF2 against r²SCAN+rVV10": {"on_each_member's_sign": {"agree": 1, "disagree": 0, "too_close_to_tell": 1}, "on_each_pair's_order": {"agree": 1, "disagree": 0}, "mean_difference": 0.085, "mean_absolute_difference_as_percent_of_the_mean_size": 13.1, "mean_absolute_difference_in_changes_between_members_as_percent_of_their_mean_size": 13.1}, "PBE0-D3(BJ) against r²SCAN+rVV10": {"on_each_member's_sign": {"agree": 1, "disagree": 0, "too_close_to_tell": 1}, "on_each_pair's_order": {"agree": 1, "disagree": 0}, "mean_difference": -0.06, "mean_absolute_difference_as_percent_of_the_mean_size": 9.2, "mean_absolute_difference_in_changes_between_members_as_percent_of_their_mean_size": 9.2}}}, {"quantity": "a typical top over the free gas, in eV", "methods_and_checks": ["Plane-wave PAW DFT in VASP 6.6.1, at Γ, in periodic amorphous cells with no surface, which a learned potential quenched or annealed and DFT relaxed. The learned potential PET-MAD searched the bonds, and r²SCAN+rVV10 repeated a few. The other methods are single points at its structures. A molecule H–Y splits across a bond M–X, to give M–Y and X–H. It reacts, with no second one to help it, and energies have no zero-point term. A top is a path's highest saddle, and its barrier counts from the lowest minimum found before it, inside the film. A lowest value is among the few bonds that DFT repeated, and a typical one is a mean over about three near the potential's median. Energies over the free gas include the strain of making room in a cell of fixed volume, which a surface would spare, and which can outweigh the bonds' own energies in a dense film or for a large molecule. At a metal, Y usually ends among several cations, of which M is only one and needn't be the nearest, so a film's different bonds can give much the same products. In a silicate X may have no second Si, so that the reaction there cuts no bridge between two Si. These reactions missed our thin check against measurements: the lowest energies of reaction were about 1.1 eV (530%) too low, the measured ones lay between our lowest and typical ones, and one of three orders was wrong. In small molecules all four functionals put such tops about 0.2 eV (15%) under CCSD(T)'s, so their agreement doesn't bound the error. A typical value is also unsure by about 0.2 eV (11 to 27%), from the choice of bonds. In films with a metal, a harder search moved values by up to 0.4 eV (about half their size), and a large molecule's typical ones by far more."], "members": [{"member": "Si–H", "note": "It's over 3 bonds.", "r²SCAN+rVV10": 2.45, "r²SCAN": 2.56, "rev-vdW-DF2": 2.39, "PBE0-D3(BJ)": 2.41}, {"member": "Si–Si", "note": "It's over 3 bonds.", "r²SCAN+rVV10": 2.04, "r²SCAN": 2.14, "rev-vdW-DF2": 1.91, "PBE0-D3(BJ)": 2.04}], "agreement": {"margin": 0.1, "all methods": {"on_each_member's_sign": {"agree": 2, "disagree": 0}, "on_each_pair's_order": {"agree": 1, "disagree": 0}}, "r²SCAN against r²SCAN+rVV10": {"on_each_member's_sign": {"agree": 2, "disagree": 0}, "on_each_pair's_order": {"agree": 1, "disagree": 0}, "mean_difference": 0.105, "mean_absolute_difference_as_percent_of_the_mean_size": 4.7, "mean_absolute_difference_in_changes_between_members_as_percent_of_their_mean_size": 2.4}, "rev-vdW-DF2 against r²SCAN+rVV10": {"on_each_member's_sign": {"agree": 2, "disagree": 0}, "on_each_pair's_order": {"agree": 1, "disagree": 0}, "mean_difference": -0.095, "mean_absolute_difference_as_percent_of_the_mean_size": 4.2, "mean_absolute_difference_in_changes_between_members_as_percent_of_their_mean_size": 17.1}, "PBE0-D3(BJ) against r²SCAN+rVV10": {"on_each_member's_sign": {"agree": 2, "disagree": 0}, "on_each_pair's_order": {"agree": 1, "disagree": 0}, "mean_difference": -0.02, "mean_absolute_difference_as_percent_of_the_mean_size": 0.9, "mean_absolute_difference_in_changes_between_members_as_percent_of_their_mean_size": 9.8}}}, {"quantity": "a typical barrier, in eV", "methods_and_checks": ["Plane-wave PAW DFT in VASP 6.6.1, at Γ, in periodic amorphous cells with no surface, which a learned potential quenched or annealed and DFT relaxed. The learned potential PET-MAD searched the bonds, and r²SCAN+rVV10 repeated a few. The other methods are single points at its structures. A molecule H–Y splits across a bond M–X, to give M–Y and X–H. It reacts, with no second one to help it, and energies have no zero-point term. A top is a path's highest saddle, and its barrier counts from the lowest minimum found before it, inside the film. A lowest value is among the few bonds that DFT repeated, and a typical one is a mean over about three near the potential's median. Energies over the free gas include the strain of making room in a cell of fixed volume, which a surface would spare, and which can outweigh the bonds' own energies in a dense film or for a large molecule. At a metal, Y usually ends among several cations, of which M is only one and needn't be the nearest, so a film's different bonds can give much the same products. In a silicate X may have no second Si, so that the reaction there cuts no bridge between two Si. These reactions missed our thin check against measurements: the lowest energies of reaction were about 1.1 eV (530%) too low, the measured ones lay between our lowest and typical ones, and one of three orders was wrong. In small molecules all four functionals put such tops about 0.2 eV (15%) under CCSD(T)'s, so their agreement doesn't bound the error. A typical value is also unsure by about 0.2 eV (11 to 27%), from the choice of bonds. In films with a metal, a harder search moved values by up to 0.4 eV (about half their size), and a large molecule's typical ones by far more."], "members": [{"member": "Si–H", "note": "It's over 3 bonds.", "r²SCAN+rVV10": 2.29, "r²SCAN": 2.3, "rev-vdW-DF2": 2.21, "PBE0-D3(BJ)": 2.36}, {"member": "Si–Si", "note": "It's over 3 bonds.", "r²SCAN+rVV10": 1.86, "r²SCAN": 1.87, "rev-vdW-DF2": 1.74, "PBE0-D3(BJ)": 1.97}], "agreement": {"margin": 0.1, "all methods": {"on_each_member's_sign": {"agree": 2, "disagree": 0}, "on_each_pair's_order": {"agree": 1, "disagree": 0}}, "r²SCAN against r²SCAN+rVV10": {"on_each_member's_sign": {"agree": 2, "disagree": 0}, "on_each_pair's_order": {"agree": 1, "disagree": 0}, "mean_difference": 0.01, "mean_absolute_difference_as_percent_of_the_mean_size": 0.5, "mean_absolute_difference_in_changes_between_members_as_percent_of_their_mean_size": 0.0}, "rev-vdW-DF2 against r²SCAN+rVV10": {"on_each_member's_sign": {"agree": 2, "disagree": 0}, "on_each_pair's_order": {"agree": 1, "disagree": 0}, "mean_difference": -0.1, "mean_absolute_difference_as_percent_of_the_mean_size": 4.8, "mean_absolute_difference_in_changes_between_members_as_percent_of_their_mean_size": 9.3}, "PBE0-D3(BJ) against r²SCAN+rVV10": {"on_each_member's_sign": {"agree": 2, "disagree": 0}, "on_each_pair's_order": {"agree": 1, "disagree": 0}, "mean_difference": 0.09, "mean_absolute_difference_as_percent_of_the_mean_size": 4.3, "mean_absolute_difference_in_changes_between_members_as_percent_of_their_mean_size": 9.3}}}, {"quantity": "a typical energy of reaction, in eV", "methods_and_checks": ["Plane-wave PAW DFT in VASP 6.6.1, at Γ, in periodic amorphous cells with no surface, which a learned potential quenched or annealed and DFT relaxed. The learned potential PET-MAD searched the bonds, and r²SCAN+rVV10 repeated a few. The other methods are single points at its structures. A molecule H–Y splits across a bond M–X, to give M–Y and X–H. It reacts, with no second one to help it, and energies have no zero-point term. A top is a path's highest saddle, and its barrier counts from the lowest minimum found before it, inside the film. A lowest value is among the few bonds that DFT repeated, and a typical one is a mean over about three near the potential's median. Energies over the free gas include the strain of making room in a cell of fixed volume, which a surface would spare, and which can outweigh the bonds' own energies in a dense film or for a large molecule. At a metal, Y usually ends among several cations, of which M is only one and needn't be the nearest, so a film's different bonds can give much the same products. In a silicate X may have no second Si, so that the reaction there cuts no bridge between two Si. These reactions missed our thin check against measurements: the lowest energies of reaction were about 1.1 eV (530%) too low, the measured ones lay between our lowest and typical ones, and one of three orders was wrong. In small molecules all four functionals put such tops about 0.2 eV (15%) under CCSD(T)'s, so their agreement doesn't bound the error. A typical value is also unsure by about 0.2 eV (11 to 27%), from the choice of bonds. In films with a metal, a harder search moved values by up to 0.4 eV (about half their size), and a large molecule's typical ones by far more."], "members": [{"member": "Si–H", "note": "It's over 3 bonds. This is an exchange, so its energy is only that of the film's ending in another form.", "r²SCAN+rVV10": 0.0, "r²SCAN": 0.0, "rev-vdW-DF2": 0.0, "PBE0-D3(BJ)": 0.0}, {"member": "Si–Si", "note": "It's over 3 bonds.", "r²SCAN+rVV10": 0.88, "r²SCAN": 0.96, "rev-vdW-DF2": 0.88, "PBE0-D3(BJ)": 0.76}], "agreement": {"margin": 0.1, "all methods": {"on_each_member's_sign": {"agree": 1, "disagree": 0, "too_close_to_tell": 1}, "on_each_pair's_order": {"agree": 1, "disagree": 0}}, "r²SCAN against r²SCAN+rVV10": {"on_each_member's_sign": {"agree": 1, "disagree": 0, "too_close_to_tell": 1}, "on_each_pair's_order": {"agree": 1, "disagree": 0}, "mean_difference": 0.04, "mean_absolute_difference_as_percent_of_the_mean_size": 9.1, "mean_absolute_difference_in_changes_between_members_as_percent_of_their_mean_size": 9.1}, "rev-vdW-DF2 against r²SCAN+rVV10": {"on_each_member's_sign": {"agree": 1, "disagree": 0, "too_close_to_tell": 1}, "on_each_pair's_order": {"agree": 1, "disagree": 0}, "mean_difference": 0.0, "mean_absolute_difference_as_percent_of_the_mean_size": 0.0, "mean_absolute_difference_in_changes_between_members_as_percent_of_their_mean_size": 0.0}, "PBE0-D3(BJ) against r²SCAN+rVV10": {"on_each_member's_sign": {"agree": 1, "disagree": 0, "too_close_to_tell": 1}, "on_each_pair's_order": {"agree": 1, "disagree": 0}, "mean_difference": -0.06, "mean_absolute_difference_as_percent_of_the_mean_size": 13.6, "mean_absolute_difference_in_changes_between_members_as_percent_of_their_mean_size": 13.6}}}]}